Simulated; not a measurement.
{"formula": "K3BiHg2O6", "space_group": "C2/m", "property": "electric field gradients and quadrupole couplings", "method": {"name": "r²SCAN", "program": "dft", "known_error": "These runs use's own PAW data, which differ from the ground state's."}, "notes": ["Spin–orbit coupling is left out, which can move the gradients at and beside Bi and Hg. In our tests it moved some heavy elements' by next to nothing, and Bi's in Bi₂Se₃ by over half.", "We haven't compared a gradient at Hg with measurement, so the known error doesn't cover it.", "The remaining notes are on the crystal's structure and ground state.", "The gap in r²SCAN is typically 20 to 30% too narrow, by our tests."], "caution": "Some of these results are doubtful; see the notes after them.", "values": {"sites": {"K1": {"Vzz_1e21_V_per_m2": -3.49, "asymmetry": 0.83, "isotope": "39K", "quadrupole_coupling_size_MHz": 5.09, "highest_NQR_line_MHz": 2.82}, "K2": {"Vzz_1e21_V_per_m2": 2.94, "asymmetry": 0.9, "isotope": "39K", "quadrupole_coupling_size_MHz": 4.29, "highest_NQR_line_MHz": 2.42}, "Bi": {"Vzz_1e21_V_per_m2": -47.1, "asymmetry": 0.05, "Vzz_axis": "towards a neighbouring O", "isotope": "209Bi", "quadrupole_coupling_size_MHz": 481, "highest_NQR_line_MHz": 80.2}, "Hg": {"Vzz_1e21_V_per_m2": -55.0, "asymmetry": 0.16, "isotope": "201Hg", "quadrupole_coupling_size_MHz": 515, "highest_NQR_line_MHz": 259}, "O1": {"Vzz_1e21_V_per_m2": 14.2, "asymmetry": 0.01, "isotope": "17O", "quadrupole_coupling_size_MHz": 8.79, "highest_NQR_line_MHz": 2.64}, "O2": {"Vzz_1e21_V_per_m2": -9.48, "asymmetry": 0.91, "isotope": "17O", "quadrupole_coupling_size_MHz": 5.87, "highest_NQR_line_MHz": 1.57}}}, "structure": {"cell": {"a": 5.876, "b": 11.278, "c": 6.139, "beta": 102.24}, "sites": [["K", "2a", 0, 0, 0], ["K", "4g", 0, 0.3203, 0], ["Bi", "2d", 0, 0.5, 0.5], ["Hg", "4h", 0, 0.1522, 0.5], ["O", "4i", 0.3194, 0, 0.7474], ["O", "8j", 0.2377, 0.3606, 0.677]], "relaxed_in": "r²SCAN", "starting_structure": "a guess, made by putting other elements into another crystal's structure, and relaxing or resizing it with learned potentials"}, "ground_state": {"method": "r²SCAN", "program": "dft", "energy_above_hull_meV_per_atom": 0, "magnetic_order": "none"}, "notes_on_the_results": {"notes": ["The gradients are for atoms at rest. Vzz is the tensor's principal value of largest size. A coupling is the size of eQVzz/h, for the isotope's tabulated quadrupole moment Q (Stone, IAEA, INDC(NDS)-0833, 2021, and for Bi arXiv:2503.19488). A site's number counts its element's sites in the structure's order.", "By Löwdin's projections in the DFT code, Bi's p orbital along the axis of Vzz holds 0.58 electrons, and the two across it 0.60 each on average. These counts move charge from anions to cations, so they compare only between sites with like neighbours, and to about 0.03 electron. In our tests an imbalance of under 0.2 electron followed the gradient poorly.", "Where the asymmetry is near 1, Vzz's sign and axis say little."]}, "run_times": {"this_property": ["r²SCAN single point with electric field gradients (12 atoms, 200 k-points): 35 s on 4 vCPUs (Intel Xeon).", "r²SCAN single point (12 atoms, 200 k-points): 20 s on 4 vCPUs (Intel Xeon).", "Together these used 3.7 vCPU-minutes."]}}